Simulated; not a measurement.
{"formula": "Y3Cu2Al9", "space_group": "Immm", "property": "Bader charges", "method": {"name": "r²SCAN, with Bader's analysis of the density", "program": "our DFT code", "known_error": "In our tests on over 100 crystals, our DFT code's and VASP's mean charges of an element differed by 0.01 e in the median, and by about 0.3 e at most, in perchlorates, where our DFT code's match a calculation with all the electrons."}, "notes": ["Sites are numbered by element in the order of the structure's list, and are given only where an element's atoms differ by 0.05 e or more.", "A Bader charge is not an oxidation state: in a salt it's usually smaller, and in an alloy it also counts how the atoms share the space.", "Our own script averages the atoms' charges, and gives any maximum of the density on a bond between two like atoms of a non-metal or metalloid to those atoms.", "Electrons between the atoms, as in an electride, count as an atom's unless the density has a maximum there."], "structure": {"cell": {"a": 4.239, "b": 9.979, "c": 12.114}, "sites": [["Y", "2a", 0, 0, 0], ["Y", "4i", 0, 0, 0.3131], ["Cu", "4h", 0, 0.2114, 0.5], ["Al", "2d", 0.5, 0, 0.5], ["Al", "8l", 0, 0.2795, 0.1255], ["Al", "8l", 0, 0.3687, 0.341]], "relaxed_in": "r²SCAN", "starting_structure": "a calculated one from the Alexandria database"}, "values": {"mean_charges_e": {"Y": 1.5, "Cu": -1.64, "Al": -0.14}, "charges_of_unlike_sites_e": {"Y1": 1.47, "Y2": 1.52, "Al1": -0.25, "Al2": 0.04, "Al3": -0.28}, "mean_basin_volumes_Å3": {"Y": 16.3, "Cu": 21.3, "Al": 18.3}}, "ground_state": {"method": "r²SCAN", "program": "our DFT code", "energy_above_hull_meV_per_atom": 26, "magnetic_order": "none"}, "run_times": {"this_property": ["Our DFT code, r²SCAN single point with Bader charges (14 atoms, 375 k-points): 13 s on 16 vCPUs (AMD EPYC)."]}}